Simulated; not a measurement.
{"property": "adsorption energy", "adsorbate": "HCl", "adsorbate_name": "hydrogen chloride", "adsorbate_formula": "HCl", "surface": "Ru(0001), with a quarter layer of O in hcp hollows (2×2)", "series": ["Adsorption of the hydrides of Si, P, S and Cl on Ru(0001), with a quarter layer of O in hcp hollows (2×2), changing the element", "Adsorption of the hydrogen halides on Ru(0001), with a quarter layer of O in hcp hollows (2×2), changing the halogen", "Adsorption of chlorinating gases on Ru(0001), with a quarter layer of O in hcp hollows (2×2), changing the gas", "Adsorption of HCl on metals with adsorbed O, changing the metal, with its usual cover of O", "Adsorption of HCl on the metals, nitrides and oxides that meet in selective deposition, changing the surface", "Adsorption of HCl on Ru(0001), changing how the surface is ended"], "definition": "The energy of the slab with one adsorbate, less those of the relaxed clean slab and the free adsorbate, so that a negative one means binding. It has no zero-point, thermal or spin–orbit term.", "method": "Plane-wave PAW DFT, with a dipole correction and Gaussian smearing of 0.2 eV, extrapolated to none. r²SCAN+rVV10 relaxed the slabs at a cutoff of 570 eV with a shifted 2×2 mesh, and their energies are single points with a shifted 3×3 mesh. rev-vdW-DF2, vdW-DF2 and RPBE each relaxed the lowest structure and its references again, with no search of its own (so a looser form may be lower in it) and with the slab scaled to its own lattice, at 510 eV (570 for vdW-DF2). The free adsorbate is in a box, at Γ with 0.01 eV of smearing. The DFT code's cutoffs are the middle of a smooth edge, and its single points have its search for lower electronic states. The slab's runs have no spin.", "slab": "The slab was cut from the bulk crystal, with 4 atomic layers. The lowest 2 are held at the bulk's places. Its cell has 64 Ru and 4 O, and one adsorbate on one side, which is 0.99 per nm².", "search": "The learned potential PET-MAD with D3 and another learned potential proposed poses from 208 starts and 24 further moves. DFT took a few steps in 13 trials, and went on to relax 7. The search was for the whole molecule, and didn't look for its reactions, whose products may lie much lower. Starts were put in contact, so a barrier may lie between the gas and a structure here.", "known_errors": "This sort of face wasn't checked against measurements. On others r²SCAN+rVV10 mostly bound small adsorbates too strongly, with mean errors of 23% for atoms, radicals and CO on bare metals, 31% for other molecules there and 41% on bare conducting compounds. Against the RPA on its own structures, on Cu, Ru, Mo and TiN, r²SCAN+rVV10 bound molecules more strongly by 0.42 eV on average (44%, in 38 cases), and atoms and radicals by 0.45 eV (12%, in 17). rev-vdW-DF2 did so by 21% and 13%. In 70 random cases, two searches that were at least as thorough as this one differed by over 0.05 eV in five (by up to 1.2 eV, or about 50%), and in a sixth only one of them found a minimum with the molecule whole. So a lower structure is missed in a few per cent or more. In 25 cases, 1.3 to 2 times the area moved the energy by 0.02 eV on average (1%), and 0.19 at most. On ten metallic faces two more held layers moved CO's and O's energies by 0.06 eV on average (2%), and by 0.13 at most.", "adsorption_energy_eV": {"r²SCAN+rVV10": -0.74, "rev-vdW-DF2": -0.62, "vdW-DF2": -0.4, "RPBE": -0.08}, "agreement": "The 4 functionals agree on the sign. They span 0.66 eV, or 89% of r²SCAN+rVV10's value.", "lower_product_from_another_start": {"about": "So in r²SCAN+rVV10 the whole adsorbate is at best metastable. The barrier to this wasn't calculated and may be high, and other products may lie lower.", "binding": "It is split into Cl (bonded to the surface's Ru) and H (bonded to the surface's Ru). Within the adsorbate 1 Cl–H bond opened.", "energy_from_the_same_zero_eV": {"r²SCAN+rVV10": -1.74, "rev-vdW-DF2": -1.55, "vdW-DF2": -0.95, "RPBE": -0.87}}, "in_r²SCAN+rVV10": {"geometry": {"about": "A bond here is a distance within 0.4 Å of the sum of two covalent radii, or 0.3 Å with H.", "binding": "Its Cl is bonded to 1 Ru of the surface. It donates 1 hydrogen bond.", "bonds_to_the_surface": {"adsorbate Cl to surface Ru": {"ang": [2.56], "bond_index_ICOBI": [0.22]}}, "hydrogen_bonds_ang": [{"adsorbate Cl–H···O": 1.92}], "height_of_its_lowest_Cl_over_the_outermost_O_ang": 1.35, "its_most_changed_bonds_free_and_adsorbed_ang": {"Cl–H": [[1.278, 1.315]]}, "largest_move_in_the_slab_but_for_H_ang": {"O": 0.07}, "shortest_distance_to_its_periodic_images_ang": 9.67}, "parts_of_the_energy_eV": {"straining_the_slab": 0.05, "straining_the_adsorbate": 0.02, "joining_the_two_in_those_shapes": -0.81}, "rVV10's_term_within_the_whole_eV": -0.22, "bader_charges_e": {"net_on_the_adsorbate's_atoms": 0.06, "at_its_closest_bonds_before_and_after": {"adsorbate Cl": [-0.29, -0.32], "surface Ru": [-0.01, 0.07]}}, "dipole_of_the_free_adsorbate_debye": 1.12, "work_function_clean_and_covered_eV": [5.29, 4.96], "d_band_centre_of_the_clean_site_from_the_fermi_level_eV": {"Ru": -1.64}, "vibrations": {"about": "Harmonic and unscaled. The slab is fixed but for atoms bonded to the adsorbate (unless 6.5 or more times as heavy as their partner), so some modes are partly the slab's. The zero-point change is with all of it fixed. The adsorbed list has only modes with over 12% of their kinetic energy on the adsorbate. Modes against the surface are rough, and those under 100 cm⁻¹ aren't listed.", "free_per_cm": [2974], "adsorbed_per_cm": [2489, 577, 443, 210, 143], "change_of_zero_point_energy_on_adsorption_eV": 0.05}, "structure": {"about": "In Å, from the slab's nearest atom, with z along the outward normal.", "cell_ang": [[10.788, 0.0, 0.0], [-5.394, 9.343, 0.0], [0.0, 0.0, 24.0]], "adsorbate": ["Cl 2.42 1.41 1.31", "H 1.28 0.75 1.21"], "nearest_atoms_of_the_slab": ["O 0.00 0.00 0.00", "Ru 2.64 1.53 -1.24", "Ru -0.06 1.63 -1.20", "Ru 1.38 -0.86 -1.20", "O 2.65 4.65 -0.05", "O 5.35 -0.03 -0.05", "Ru 1.22 3.84 -1.19", "Ru 3.93 -0.85 -1.19", "Ru 4.09 3.83 -1.18", "Ru 5.36 1.63 -1.18"]}}, "as_the_other_functionals_relaxed_it": {"rev-vdW-DF2": {"lattice_longer_by_percent": 0.5, "bond_from_its_Cl_to_Ru_ang": 2.56}, "vdW-DF2": {"lattice_longer_by_percent": 3.6, "bond_from_its_Cl_to_Ru_ang": 2.83}, "RPBE": {"lattice_longer_by_percent": 1.4, "bond_from_its_Cl_to_Ru_ang": 2.76}}, "orbital_levels_from_the_vacuum_eV": {"about": "An empty level within 1.2 eV of the vacuum is left out.", "r²SCAN+rVV10": {"free_adsorbate": {"highest_filled": -8.34}}}, "runs_below": "They are those on the slab with its adsorbate, and any that ran out of memory. The references' had like inputs, and are left out with their warnings. The first steps were stopped after six on purpose, which the DFT code can call a failure.", "run_times": ["relaxations with a learned potential, and not DFT (70 atoms): 19 s on one shared H100.", "search for poses with the learned potential PET-MAD-S 1.6.0 and D3 (70 atoms): 460 s on 16 vCPUs (AMD EPYC).", "r²SCAN+rVV10 first steps from several poses in the DFT code, 4 runs (70 atoms): 357 to 809 s each on 8 vCPUs (AMD EPYC).", "r²SCAN+rVV10 relaxation, 4 runs (70 atoms): 193 to 297 s each on 8 vCPUs (AMD EPYC).", "r²SCAN+rVV10 forces at displaced structures, for vibrations, in the DFT code (70 atoms): 1,221 s on 8 vCPUs (AMD EPYC).", "r²SCAN+rVV10 single point, 2 runs (70 atoms): 451 to 840 s each on 8 vCPUs (AMD EPYC).", "rev-vdW-DF2 relaxation, 2 runs (70 atoms): 91 to 164 s each on 8 vCPUs (AMD EPYC).", "rev-vdW-DF2 single point, 2 runs (70 atoms): 88 to 113 s each on 8 vCPUs (AMD EPYC).", "vdW-DF2 relaxation, 2 runs (70 atoms): 182 to 259 s each on 8 vCPUs (AMD EPYC).", "vdW-DF2 single point, 2 runs (70 atoms): 106 to 143 s each on 8 vCPUs (AMD EPYC).", "RPBE relaxation, 2 runs (70 atoms): 83 to 188 s each on 8 vCPUs (AMD EPYC).", "RPBE single point, 2 runs (70 atoms): 104 to 117 s each on 8 vCPUs (AMD EPYC)."]}